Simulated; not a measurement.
{"material": "P6/mmm YSi₂(10-11) on P6₃/mmc Ti₂GaC(0001)", "family": "joints between two conductors", "design": {"substrate": "Ti2GaC", "film": "YSi2 P6/mmm", "fit": 1}, "method": "One abrupt interface between two stoichiometric slabs in vacuum, at 0 K, with the film strained to the substrate. Indices are on the axes of each space group's standard setting. Each crystal was relaxed beforehand in r²SCAN+rVV10 in VASP. The learned potential PET-MAD ranked its faces and endings, and with D3 chose the arrangement, and but for magnetic metals and some other magnets set the film's thinning and inner displacements and each slab's far face, which DFT holds as they are. r²SCAN+rVV10 in our DFT code (PAW, 480 eV, dipole correction) relaxed up to 6 Å on each side of the interface, and the same atoms of each slab alone, for up to three pairs of endings. The values are those of the pair with the highest work of separation less the cost of its two cuts, which is the potential's less what the bare slabs gain in DFT.", "check_against_measurements": {"summary": "The works were compared with published values for 30 pairs. The 6 pairs of solid elements, whose values rest on estimated surface energies, were 0.27 J/m² off (root mean square), but the 24 of a metal on a carbide, nitride or boride, mostly measured as liquid drops and then raised by 28% (the median by which the solid metals' calculated surface energies exceed their liquids' measured surface tensions), were 1.3 J/m² too high on average, and their differences hardly beat predicting none (1.15 against 1.26 J/m²). The work functions of 41 faces, nearly all of elements, were 0.31 eV off, and 0.11 eV too low on average. Works between other compounds, and the distance, are unchecked. About a fifth of the library was added after this comparison: most of its magnets, ordered alloys and semimetals, every crystal of over 24 atoms, and those with Pr, Nd or a noble gas.", "properties": {"work of separation": {"bar": "missed, with an error in a change of 1.18 J/m², against a bar of 0.45 and 1.44 for predicting no change", "least_change_taken_as_resolved": "1.45 J/m²"}, "contact potential": {"bar": "missed, with an error in a change of 0.41 eV, against a bar of 0.30 and 0.82 for predicting no change", "least_change_taken_as_resolved": "0.45 eV"}}}, "warnings": ["Nothing tests how far the two crystals would react in time, or whether this interface could be grown. Other faces, endings or oxygen contents can give very different values."], "substrate": {"formula": "Ti2GaC", "space_group": "P6_3/mmc", "lattice_lengths_A": [3.064, 3.064, 13.316], "face": "(0001)", "cells_in_the_ending": 1, "outer_planes_before_relaxing": "Ti, C at 1.1 Å, Ti at 2.3 Å", "on_the_relaxed_bare_face": "each element's outermost atom lies at a depth of 0.0 Å for Ti, 1.1 Å for C and 4.5 Å for Ga", "bare_work_function_eV": 4.82}, "film": {"formula": "YSi2", "space_group": "P6/mmm", "lattice_lengths_A": [4.067, 4.067, 3.975], "face": "(10-11)", "cells_in_the_ending": 1, "outer_planes_before_relaxing": "Si, Y at 0.4 Å, Si at 0.9 Å, Si at 2.6 Å", "on_the_relaxed_bare_face": "each element's outermost atom lies at a depth of 0.0 Å for Si and 0.7 Å for Y", "note": "The lattice lengths are the unstrained crystal's, and the bare levels the strained film's.", "bare_work_function_eV": 4.09}, "fit": "3 cells of YSi₂(10-11) on 8 of Ti₂GaC(0001), with [1-10-1] along [5-4-10], in 65.1 Å² and 109 atoms; the film is strained by +0.5% and −0.1% in the plane and +0.1% along its normal", "values": {"work_of_separation_J_per_m2": 3.57, "shortest_distance_across_A": 2.58, "contact_potential_eV": -0.74}, "standard_errors": {}, "definitions": {"work_of_separation_J_per_m2": "The energy to part the interface into two relaxed slabs, with the film still strained.", "shortest_distance_across_A": "The shortest distance between an atom of the substrate and one of the film.", "contact_potential_eV": "The film's work function less the substrate's, on the bare faces that join."}, "search": ["the learned potential PET-MAD, with D3's dispersion, relaxed 32 placings of 2 pairs of endings, and has a work of separation of 3.83 J/m² for this one", "Ti₂GaC ends, before relaxing and in one cell of its face, in Ti, C at 1.1 Å, Ti at 2.3 Å", "YSi₂ ends, before relaxing and in one cell of its face, in Si, Y at 0.4 Å, Si at 0.9 Å, Si at 2.6 Å"], "other_endings": [], "bonding": "shortest distance across 2.58 Å (Si–Ti, the film's atom first); contacts within 1.17 times their covalent radii and 0.7 Å of both atoms' shortest: Si–Ti 24.6 per nm² at 2.58–3.11 Å, Y–Ti 4.6 per nm² at 3.16–3.40 Å", "structure": {"cell_A": [[-1.532, 7.961, 0.0], [-7.661, -2.654, 0.0], [0.0, 0.0, 38.4]], "symbols": "Ga Ti C Ti Ga Ti C Ti Ga Ti C Ti Ga Ti C Ti Ga Ti C Ti Ga Ti C Ti Ga Ti C Ti Ga Ti C Ti Ga Ti C Ti Ga Ti C Ti Ga Ti C Ti Ga Ti C Ti Ga Ti C Ti Ga Ti C Ti Ga Ti C Ti Ga Ti C Ti Si Y Si Si Y Si Si Y Si Si Y Si Si Y Si Si Y Si Si Y Si Si Y Si Si Y Si Si Y Si Si Y Si Si Y Si Si Y Si Si Y Si Si Y Si", "substrate_atoms": 64, "positions_from_the_learned_potential_A": [[-6.13, 1.77, 6.86], [-4.6, 0.88, 8.98], [-6.13, -0.0, 10.14], [-6.13, 1.77, 11.28], [-4.6, 0.88, 13.44], [-6.13, 1.78, 15.57], [-6.13, 0.0, 16.69], [-4.64, 0.92, 17.85], [-7.66, 4.42, 6.86], [-6.13, 3.54, 8.98], [-7.66, 2.65, 10.14], [-7.66, 4.42, 11.28], [-6.13, 3.54, 13.44], [-7.65, 4.43, 15.6], [-7.65, 2.64, 16.72], [-6.13, 3.52, 17.88], [-3.06, 1.77, 6.86], [-1.53, 0.88, 8.98], [-3.07, -0.0, 10.14], [-3.07, 1.77, 11.28], [-1.53, 0.88, 13.44], [-3.06, 1.76, 15.6], [-3.07, -0.01, 16.79], [-1.52, 0.9, 17.88], [-4.6, 4.42, 6.86], [-3.07, 3.54, 8.98], [-4.6, 2.65, 10.14], [-4.6, 4.42, 11.28], [-3.06, 3.54, 13.44], [-4.6, 4.46, 15.63], [-4.59, 2.67, 16.71], [-3.04, 3.52, 17.85], [-4.6, -0.89, 6.86], [-4.6, 6.19, 8.98], [-6.13, 5.31, 10.14], [-4.6, -0.88, 11.28], [-4.6, 6.19, 13.44], [-4.57, -0.9, 15.63], [-6.12, 5.32, 16.79], [-4.58, 6.19, 18.1], [-7.66, -0.89, 6.86], [-6.13, -1.77, 8.98], [-0.0, -0.0, 10.14], [-7.66, -0.88, 11.28], [-6.13, -1.77, 13.44], [-7.66, -0.88, 15.57], [-1.54, 7.95, 16.7], [-6.18, -1.75, 17.85], [-1.53, 4.42, 6.86], [-7.66, 0.88, 8.98], [-1.53, 2.65, 10.14], [-1.53, 4.42, 11.28], [-7.66, 0.88, 13.44], [-1.53, 4.43, 15.6], [-1.51, 2.65, 16.72], [-7.62, 0.86, 17.93], [-3.06, 7.08, 6.86], [-1.53, 6.19, 8.98], [-3.07, 5.31, 10.14], [-3.07, 7.08, 11.28], [-1.53, 6.19, 13.44], [-3.09, 7.06, 15.63], [-3.07, 5.31, 16.79], [-1.5, 6.18, 17.85], [-2.92, 5.24, 31.54], [-5.8, 4.54, 30.85], [-3.15, 3.01, 30.74], [-4.03, -1.2, 28.78], [-2.88, 5.21, 28.37], [-5.87, 4.58, 27.94], [-4.5, 3.79, 26.2], [-3.91, -1.27, 25.76], [-2.81, 5.17, 25.32], [-1.41, 4.36, 23.63], [-4.41, 3.8, 23.16], [-3.85, -1.31, 22.79], [-4.17, 5.95, 20.94], [-3.25, 1.04, 20.72], [-4.47, 3.74, 19.98], [-7.01, -1.84, 31.54], [-2.23, 0.12, 30.85], [-8.77, 3.9, 30.74], [-1.99, 2.34, 28.78], [-6.97, -1.86, 28.37], [-2.3, 0.16, 27.94], [-2.46, 7.32, 26.2], [-1.87, 2.26, 25.76], [-6.89, -1.91, 25.32], [-7.12, 5.23, 23.58], [-2.42, 7.24, 23.16], [-1.63, 2.21, 22.69], [-7.87, -0.91, 20.04], [-1.58, 4.46, 20.71], [-2.4, 7.31, 19.98], [-4.97, 1.7, 31.54], [-7.85, 1.0, 30.85], [-5.2, -0.53, 30.74], [-7.61, 3.22, 28.78], [-4.93, 1.68, 28.37], [-7.92, 1.04, 27.94], [-6.55, 0.25, 26.2], [-7.48, 3.15, 25.76], [-4.85, 1.63, 25.32], [-3.48, 0.91, 23.58], [-6.42, 0.18, 22.92], [-7.32, 2.98, 22.7], [-6.21, 1.96, 20.04], [-7.12, 4.96, 20.72], [-5.53, -0.34, 19.89]], "relaxed_positions_A": [[-6.13, 1.77, 6.86], [-4.6, 0.88, 8.98], [-6.13, -0.0, 10.14], [-6.13, 1.77, 11.28], [-4.6, 0.88, 13.44], [-6.12, 1.77, 15.59], [-6.13, 0.0, 16.72], [-4.64, 0.93, 17.88], [-7.66, 4.42, 6.86], [-6.13, 3.54, 8.98], [-7.66, 2.65, 10.14], [-7.66, 4.42, 11.28], [-6.13, 3.54, 13.44], [-7.64, 4.43, 15.61], [-7.64, 2.65, 16.73], [-6.12, 3.55, 17.88], [-3.06, 1.77, 6.86], [-1.53, 0.88, 8.98], [-3.07, -0.0, 10.14], [-3.07, 1.77, 11.28], [-1.53, 0.88, 13.44], [-3.06, 1.75, 15.61], [-3.08, -0.03, 16.81], [-1.53, 0.87, 17.88], [-4.6, 4.42, 6.86], [-3.07, 3.54, 8.98], [-4.6, 2.65, 10.14], [-4.6, 4.42, 11.28], [-3.06, 3.54, 13.44], [-4.58, 4.45, 15.65], [-4.59, 2.67, 16.73], [-3.02, 3.49, 17.89], [-4.6, -0.89, 6.86], [-4.6, 6.19, 8.98], [-6.13, 5.31, 10.14], [-4.6, -0.88, 11.28], [-4.6, 6.19, 13.44], [-4.57, -0.9, 15.65], [-6.11, 5.34, 16.81], [-4.56, 6.17, 18.1], [-7.66, -0.89, 6.86], [-6.13, -1.77, 8.98], [-0.0, -0.0, 10.14], [-7.66, -0.88, 11.28], [-6.13, -1.77, 13.44], [-7.66, -0.89, 15.59], [-1.54, 7.95, 16.73], [-6.19, -1.75, 17.88], [-1.53, 4.42, 6.86], [-7.66, 0.88, 8.98], [-1.53, 2.65, 10.14], [-1.53, 4.42, 11.28], [-7.66, 0.88, 13.44], [-1.53, 4.42, 15.62], [-1.51, 2.64, 16.73], [-7.64, 0.87, 17.93], [-3.06, 7.08, 6.86], [-1.53, 6.19, 8.98], [-3.07, 5.31, 10.14], [-3.07, 7.08, 11.28], [-1.53, 6.19, 13.44], [-3.08, 7.05, 15.65], [-3.06, 5.3, 16.82], [-1.47, 6.18, 17.89], [-2.83, 5.18, 31.61], [-5.72, 4.49, 30.91], [-3.06, 2.96, 30.81], [-3.94, -1.26, 28.85], [-2.79, 5.16, 28.44], [-5.79, 4.53, 28.0], [-4.41, 3.73, 26.27], [-3.82, -1.33, 25.83], [-2.72, 5.11, 25.39], [-1.37, 4.33, 23.64], [-4.38, 3.77, 23.23], [-3.81, -1.34, 22.88], [-4.18, 5.95, 20.99], [-3.33, 0.95, 20.76], [-4.47, 3.72, 20.01], [-6.92, -1.89, 31.61], [-2.14, 0.06, 30.91], [-8.68, 3.84, 30.81], [-1.9, 2.28, 28.85], [-6.88, -1.92, 28.44], [-2.21, 0.11, 28.0], [-2.37, 7.27, 26.27], [-1.78, 2.21, 25.83], [-6.8, -1.97, 25.39], [-7.11, 5.17, 23.59], [-2.39, 7.22, 23.23], [-1.58, 2.18, 22.67], [-8.09, -0.87, 20.03], [-1.6, 4.46, 20.77], [-2.39, 7.32, 20.01], [-4.88, 1.65, 31.61], [-7.76, 0.95, 30.91], [-5.11, -0.58, 30.81], [-7.52, 3.17, 28.85], [-4.84, 1.62, 28.44], [-7.83, 0.99, 28.0], [-6.46, 0.19, 26.27], [-7.4, 3.09, 25.83], [-4.76, 1.57, 25.39], [-3.44, 0.92, 23.59], [-6.4, 0.16, 23.17], [-7.27, 2.94, 22.67], [-6.36, 2.14, 20.04], [-7.09, 5.06, 20.76], [-5.83, -0.17, 19.97]], "largest_force_eV_per_A": 0.037}, "run_times": ["structure search with the learned potential PET-MAD and D3 (109 atoms): 139 s on 16 vCPUs (AMD EPYC).", "r²SCAN+rVV10 relaxation of a slab in our DFT code, 3 runs (45 to 109 atoms): 47 to 141 s each on 16 vCPUs (AMD EPYC).", "r²SCAN+rVV10 single point of a slab in our DFT code, 3 runs (45 to 109 atoms): 17 to 122 s each on 16 vCPUs (AMD EPYC, Intel Xeon)."]}